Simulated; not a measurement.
{"formula": "Ni3VSe2S2", "space_group": "Cmm2", "property": "plasma frequency and Fermi velocity", "method": {"name": "r²SCAN", "program": "The DFT code and BoltzTraP2 26.3.1", "known_error": "In our tests on 28 metals, its plasma frequencies missed the measured ones by 13% in the median and were mostly too high, most of all in the magnets Fe and FeSn, at 1.7 and 2.6 times the measured."}, "notes": ["BoltzTraP2 interpolated the bands from 11340 irreducible k-points. The sums over the Fermi surface are at 300 K, without spin–orbit coupling. The plasma frequency is Drude's, unscreened. All electrons are taken to have one mean free path λ, which isn't calculated. Correlations that make electrons heavier are left out.", "These are the figures of the magnetic order that is given, and can change much with that order.", "The remaining notes are on the crystal's structure and ground state.", "Without a U, r²SCAN can turn an insulating sulfide or selenide with moments into a metal, as r²SCAN did GaV₄S₈ in our tests, though most such metals had no gap in HSE06 either.", "r²SCAN can give a metal moments that are too large, or that the real one lacks, and can choose the wrong order."], "structure": {"cell": {"a": 7.618, "b": 7.479, "c": 5.331}, "sites": [["Ni", "2a", 0, 0, 0], ["Ni", "4c", 0.25, 0.25, 0.4758], ["V", "2a", 0, 0, 0.4919], ["Se", "4e", 0, 0.2566, 0.741], ["S", "4d", 0.2342, 0, 0.2506]], "relaxed_in": "r²SCAN", "starting_structure": "a calculated one from the Open Quantum Materials Database"}, "values": {"plasma_frequency_eV": 1.36, "rms_fermi_velocity_1e5_m_per_s": 2.09, "resistivity_times_mean_free_path_1e-16_ohm_m2": 61.2, "lowest_plasma_frequency_eV": 1.29, "highest_plasma_frequency_eV": 1.43, "resistivity_times_mean_free_path_along_best_axis_1e-16_ohm_m2": 57.0, "resistivity_times_mean_free_path_along_worst_axis_1e-16_ohm_m2": 65.4, "spin_polarisation_of_current_percent": -57}, "ground_state": {"method": "r²SCAN", "program": "dft", "energy_above_hull_meV_per_atom": 21, "magnetic_order": "ferromagnetic"}, "notes_on_the_results": {"notes": ["The plasma frequency is 1.43 eV along b, 1.35 along c and 1.29 along a, with a root mean square of 1.36.", "The resistivity times λ is 57.0 × 10⁻¹⁶ Ω m² along b, 61.8 along c and 65.4 along a, with a harmonic mean of 61.2.", "The mean plasma frequency is 0.63 eV for the majority spin and 1.20 eV for the minority spin, which add in squares. In these sums the two spins have 0.06 and 0.25 states per eV and atom, with root-mean-square velocities of 2.23 and 2.06 × 10⁵ m/s. With one relaxation time, the current's spin polarisation is 57%, in favour of the minority spin."]}, "run_times": {"this_property": ["r²SCAN single point with band energies, 31 runs (8 atoms, 600 k-points, spin-polarised): from 27 s (bands at 93 k-points) to 79 s (bands at 756 k-points) on 16 vCPUs (AMD EPYC), summing to 31 min.", "BoltzTraP2, band interpolation and Boltzmann transport, 4 runs (8 atoms, 9 bands): from 3 s (93 irreducible k-points) to 14 s (1,498 irreducible k-points) on 4 vCPUs (AMD EPYC), summing to 26 s.", "BoltzTraP2, band interpolation and Boltzmann transport, 2 runs (8 atoms, 9 bands): 62 s (3,991 irreducible k-points) and 8.6 min (11,340 irreducible k-points) on 32 vCPUs (AMD EPYC).", "Together these used 13 vCPU-hours."]}}